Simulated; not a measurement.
{"formula": "Sr6CdSn(BO3)6", "space_group": "R-3", "property": "spin–orbit splittings at the band edges", "method": {"name": "r²SCAN with spin–orbit coupling", "program": "dft", "known_error": "In our tests on 11 semiconductors with no atom heavier than tellurium, r²SCAN's split-off energies were typically 5% under the measured ones (in Carrier and Wei, arXiv:cond-mat/0403409), while its gaps are usually too narrow, and its spin splittings have had only one test against measurement (Sakano et al., arXiv:1205.3005)."}, "notes": ["The bands, and so the gap, were made self-consistent with spin–orbit coupling, with no atom moved.", "The crystal has an inversion, which with time reversal keeps every level twofold, so no band's spins are split.", "Coordinates of k are in the reciprocal axes of the conventional cell.", "The remaining notes are on the crystal's structure and ground state.", "The gap in r²SCAN is typically 20 to 30% too narrow, by our tests."], "values": {"r²SCAN_gap_without_the_coupling_eV": 4.45, "r²SCAN_gap_with_the_coupling_eV": 4.45, "valence_top_at": "zone-boundary point k = (0, 1, 0.5)", "conduction_bottom_at": "Γ", "valence_spin_splitting_meV": 0, "valence_spin_splitting_coefficient_α_eV_Å": 0, "conduction_spin_splitting_meV": 0, "conduction_spin_splitting_coefficient_α_eV_Å": 0}, "structure": {"cell": {"a": 12.254, "c": 9.199}, "sites": [["Sr", "18f", 0.0324, 0.4661, 0.3078], ["Cd", "3a", 0, 0, 0], ["Sn", "3b", 0, 0, 0.5], ["B", "18f", 0.0573, 0.1916, 0.2392], ["O", "18f", 0.0105, 0.264, 0.1868], ["O", "18f", 0.0285, 0.8677, 0.1591], ["O", "18f", 0.0371, 0.1591, 0.3874]], "relaxed_in": "r²SCAN", "starting_structure": "a calculated one from the Materials Cloud three-dimensional crystals database, as copied in the data set Massive Atomic Diversity"}, "ground_state": {"method": "r²SCAN", "program": "dft", "energy_above_hull_meV_per_atom": 0, "magnetic_order": "none"}, "notes_on_the_results": {"notes": ["Without the coupling, neither edge is a threefold level that lies clear of the other bands, so no split-off energy is given."]}, "run_times": {"this_property": ["r²SCAN+SOC single point with band energies (32 atoms, 3×3×3 k-mesh, with a search for the band edges over many further k-points): 21 s on 16 vCPUs (AMD EPYC)."]}}